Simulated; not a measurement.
{"formula": "Ba3Ho4O9", "space_group": "R32", "property": "electric field gradients and quadrupole couplings", "method": {"name": "r²SCAN", "program": "our DFT code", "known_error": "In our tests on 74 crystals, 83 quadrupole couplings of various elements lay typically 10% from the measured ones, and within 25% four times in five, though small ones can be far off."}, "notes": ["The gradients are for atoms at rest. Vzz is the tensor's principal value of largest size. A coupling is the size of eQVzz/h, for the isotope's tabulated quadrupole moment Q (Stone, IAEA, INDC(NDS)-0833, 2021). A site's number counts its element's sites in the structure's order.", "Any hyperfine field from the 4f moments of Ho is left out.", "The remaining notes are on the crystal's structure and ground state.", "Ho is calculated as trivalent, with its 4f electrons held in the core, so their moment and levels are left out. Its PAW file is pslibrary's, regenerated with an added f projector that was set by agreement with VASP.", "The gap in r²SCAN is usually too narrow, but the 4f levels that are left out, above all Pr's and Tb's, can really lie inside a wide gap, and make the real one narrower still."], "caution": "The crystal's structure or ground state is in some doubt; see the notes after the results.", "values": {"sites": {"Ba1": {"Vzz_1e21_V_per_m2": 15.5, "asymmetry": 0.0, "isotope": "137Ba", "quadrupole_coupling_size_MHz": 88.5, "highest_NQR_line_MHz": 44.3}, "Ba2": {"Vzz_1e21_V_per_m2": 12.4, "asymmetry": 0.0, "isotope": "137Ba", "quadrupole_coupling_size_MHz": 70.9, "highest_NQR_line_MHz": 35.5}, "Ho1": {"Vzz_1e21_V_per_m2": null}, "Ho2": {"Vzz_1e21_V_per_m2": null}, "O1": {"Vzz_1e21_V_per_m2": -2.63, "asymmetry": 0.11, "Vzz_axis": "towards a neighbouring Ho", "isotope": "17O", "quadrupole_coupling_size_MHz": 1.62, "highest_NQR_line_MHz": 0.486}, "O2": {"Vzz_1e21_V_per_m2": -2.26, "asymmetry": 0.15, "Vzz_axis": "towards a neighbouring Ho", "isotope": "17O", "quadrupole_coupling_size_MHz": 1.4, "highest_NQR_line_MHz": 0.417}}}, "structure": {"cell": {"a": 6.066, "c": 25.263}, "sites": [["Ba", "3a", 0, 0, 0], ["Ba", "6c", 0, 0, 0.4174], ["Ho", "6c", 0, 0, 0.1568], ["Ho", "6c", 0, 0, 0.2819], ["O", "9d", 0.4393, 0, 0], ["O", "18f", 0.0135, 0.5643, 0.4438]], "relaxed_in": "r²SCAN", "starting_structure": "a calculated one from the Materials Project"}, "ground_state": {"method": "r²SCAN", "program": "our DFT code", "energy_above_hull_meV_per_atom": 24, "magnetic_order_without_4f_moments": "none"}, "notes_on_the_results": {"notes": ["In 10²¹ V/m², Vzz comes out as −12.9 (asymmetry 0.00) at Ho1 and −10.8 (asymmetry 0.00) at Ho2. That isn't given as a value, since the 4f electrons are frozen as a round shell, which leaves out their own gradient.", "By Löwdin's projections, O1's p orbital along the axis of Vzz holds 1.68 electrons, and the two across it 1.65 each on average; O2's p orbital along the axis of Vzz holds 1.67 electrons, and the two across it 1.66 each on average. These counts move charge from anions to cations, so they compare only between sites with like neighbours, and to about 0.03 electron. In our tests an imbalance of under 0.2 electron followed the gradient poorly.", "The remaining notes are on the crystal's structure and ground state.", "The crystal's relaxation began in space group R3 with 16 atoms in the primitive cell, and ended within 0.03 Å of the higher symmetry of space group R32.", "The crystal lies 24 meV per atom above another structure of this formula, one from our own calculations in space group R-3c."]}, "run_times": {"this_property": ["Our DFT code, r²SCAN single point with electric field gradients (16 atoms, 196 k-points): 10 s on 16 vCPUs (AMD EPYC).", "Our DFT code, r²SCAN single point (16 atoms, 196 k-points): 13 s on 16 vCPUs (AMD EPYC).", "Together these used 6.1 vCPU-minutes."]}}